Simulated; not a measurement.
{"formula": "CsTlCdBr4", "space_group": "P2_1/m", "property": "electric field gradients and quadrupole couplings", "method": {"name": "r²SCAN+rVV10", "program": "dft", "known_error": "In our tests on 74 crystals, 83 quadrupole couplings of various elements lay typically 10% from the measured ones, and within 25% four times in five, though small ones can be far off."}, "notes": ["The gradients are for atoms at rest. Vzz is the tensor's principal value of largest size. A coupling is the size of eQVzz/h, for the isotope's tabulated quadrupole moment Q (Stone, IAEA, INDC(NDS)-0833, 2021). A site's number counts its element's sites in the structure's order.", "Spin–orbit coupling is left out, which can move the gradients at and beside Tl. In our tests it moved some heavy elements' by next to nothing, and Bi's in Bi₂Se₃ by over half.", "We haven't compared a gradient at Tl with measurement, so the known error doesn't cover it.", "The remaining notes are on the crystal's structure and ground state.", "Without spin–orbit coupling, the gap in r²SCAN+rVV10 of a halide of Tl or Pb is typically about 10% too narrow.", "With spin–orbit coupling a gap in r²SCAN+rVV10 is usually too narrow, so it needn't be nearer the real one than the gap without."], "caution": "Some of these results are doubtful; see the notes after them.", "structure": {"cell": {"a": 6.656, "b": 7.665, "c": 10.695, "beta": 114.09}, "sites": [["Cs", "2e", 0.2037, 0.25, 0.4194], ["Tl", "2e", 0.3288, 0.25, 0.979], ["Cd", "2e", 0.6923, 0.25, 0.7986], ["Br", "2e", 0.8812, 0.25, 0.6325], ["Br", "2e", 0.9091, 0.25, 0.0623], ["Br", "4f", 0.5676, 0.0194, 0.2591]], "relaxed_in": "r²SCAN+rVV10", "starting_structure": "a calculated one from the Alexandria database"}, "values": {"sites": {"Cs": {"Vzz_1e21_V_per_m2": 2.8, "asymmetry": 0.88, "isotope": "133Cs", "quadrupole_coupling_size_MHz": 0.232, "highest_NQR_line_MHz": 0.046}, "Tl": {"Vzz_1e21_V_per_m2": -6.97, "asymmetry": 0.8}, "Cd": {"Vzz_1e21_V_per_m2": -3.2, "asymmetry": 0.42}, "Br1": {"Vzz_1e21_V_per_m2": 24.1, "asymmetry": 0.03, "Vzz_axis": "towards a neighbouring Cd", "isotope": "79Br", "quadrupole_coupling_size_MHz": 180, "highest_NQR_line_MHz": 90.0}, "Br2": {"Vzz_1e21_V_per_m2": 19.0, "asymmetry": 0.39, "Vzz_axis": "towards a neighbouring Cd", "isotope": "79Br", "quadrupole_coupling_size_MHz": 142, "highest_NQR_line_MHz": 72.8}, "Br3": {"Vzz_1e21_V_per_m2": 17.6, "asymmetry": 0.43, "Vzz_axis": "towards a neighbouring Cd", "isotope": "79Br", "quadrupole_coupling_size_MHz": 132, "highest_NQR_line_MHz": 67.8}}}, "ground_state": {"method": "r²SCAN+rVV10", "program": "dft", "energy_above_hull_meV_per_atom": 44, "magnetic_order": "none"}, "notes_on_the_results": {"notes": ["By Löwdin's projections, Br1's p orbital along the axis of Vzz holds 1.74 electrons, and the two across it 1.89 each on average; Br2's p orbital along the axis of Vzz holds 1.76 electrons, and the two across it 1.87 each on average; Br3's p orbital along the axis of Vzz holds 1.78 electrons, and the two across it 1.85 each on average. These counts move charge from anions to cations, so they compare only between sites with like neighbours, and to about 0.03 electron. In our tests an imbalance of under 0.2 electron followed the gradient poorly.", "Where the asymmetry is near 1, Vzz's sign and axis say little.", "The remaining notes are on the crystal's structure and ground state.", "The crystal's relaxation moved far from the starting structure."]}, "run_times": {"this_property": ["r²SCAN+rVV10 single point with electric field gradients (14 atoms, 80 k-points): 6 s on 16 vCPUs (AMD EPYC).", "r²SCAN+rVV10 single point (14 atoms, 80 k-points): 9 s on 16 vCPUs (AMD EPYC).", "Together these used 4.0 vCPU-minutes."]}}